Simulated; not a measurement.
{"material": "amorphous Nb₀.₈Ti₀.₂O₂.₄ on Si", "family": "amorphous insulators on silicon, germanium and other cubic channels", "design": {"channel": "Si", "host": "Nb", "guest": "Ti", "share": 0.2, "nitrogen": 0}, "what": "one periodic stack of amorphous Nb₀.₈Ti₀.₂O₂.₄ and Si(001), with two interfaces", "formula": "Nb28Ti7O100Si88", "method": "A stack is periodic, with two abrupt interfaces on Si(001), and has no native oxide, interlayer, hydrogen or fixed charge. The insulator has just enough extra anions to take the electrons of the faces' cut bonds. The insulator was melted and quenched between the faces by the learned potential PET-MAD, with every mass set to 25 u, under restraints that keep the channel whole, its back bonds free of anions, the anions apart and the film unpolarised. Then r²SCAN relaxed it for up to about eight steps at one k-point, with the channel's inner planes held, and lined up the two sides by the potentials at their atoms. The insulator's edges are medians over 6 cells of the glass alone, which PET-MAD quenched and r²SCAN relaxed. They are from PBE0 with 1/ε∞ of exact exchange, in one snapshot of PET-MAD's zero-point and 300 K vibrations. The channel's edges are HSE06's at r²SCAN's lattice, with the valence edge raised as spin–orbit coupling raises r²SCAN's. The code is our DFT code, but for the channel's lattice and spin–orbit shift and the glass's ε∞, which are VASP's.", "check_against_measurements": {"summary": "This method failed its check, against internal photoemission from one group on 12 channels and photoemission from seven groups on silicon. Between channels, a change in the insulator's conduction edge over the channel's valence edge was 0.68 eV off (root mean square), where 0.5 was allowed and predicting no change gives 0.70. A change of insulator was 0.69 eV off for electrons, against 0.64, and 0.87 for holes, against 0.92. Without silica, both were about twice as far off as predicting no change. Against internal photoemission, the conduction edges of insulators other than silica lay 0.5 eV too low on silicon, on average, and 0.5 eV too high on germanium. Barriers for holes were 0.7 eV too high on average, and Al₂O₃'s and HfO₂'s on silicon 0.9 to 2.3 eV too high. Nine of the alloy channels weren't compared, SiGe among them. The channel's gap, which the barrier for electrons subtracts, is unchecked, as are the density, the permittivity and the bonds.", "properties": {}}, "caveats": ["The potential feels no long-range field, and it sets where the ions near the interface end up, and so the interface's dipole. Melting eight pairs again in r²SCAN moved their mean barriers by up to 0.7 eV, and the standard errors leave that out.", "A stack has a gap if r²SCAN gives it over 0.3 eV at its one k-point. The others are averaged in, and the mean is unsound if they are the majority.", "By our own rule, a cell is partly crystallised if its cations' strongest Bragg peak is over half a perfect crystal's. Glassy ones have 0.15 to 0.4 of it, and some lie between.", "The hybrid's gaps of these glasses can miss those of real films by about 2 eV either way. Silica's is 9.9 eV against a measured 8.9 (Afanas'ev and Stesmans, 2000)."], "this_stack": {"electron_barrier_ev": null, "hole_barrier_ev": null, "r2scan_gap_at_one_k_point_ev": 0.005}, "mean_of_all_stacks": {"electron_barrier_ev": null, "hole_barrier_ev": null, "percent_with_a_gap": 40.0}, "partly_crystallised": false, "strongest_bragg_peak_of_the_cations": 0.215, "mean_atom_of_the_channel_faces": {"bonds_to_insulator_anions": 2.125, "bonds_to_insulator_cations": 0.0, "bonds_along_the_face": 0.0, "share_with_under_four_bonds": 0.0}, "largest_force_left_ev_angstrom": 0.106, "quench_ps": 14.1, "structure_from_learned_potential": {"lattice_angstrom": [[10.88, 0.0, 0.0], [0.0, 10.88, 0.0], [0.0, 0.0, 36.674]], "sites_fractional": [["Si", 0.0307, 0.0025, 0.3706], ["Si", 0.2205, 0.2218, 0.3732], ["Si", 0.9782, 0.4925, 0.3837], ["Si", 0.2749, 0.7761, 0.3685], ["Si", 0.4905, 0.9689, 0.3709], ["Si", 0.779, 0.2765, 0.376], ["Si", 0.5236, 0.5274, 0.3697], ["Si", 0.7277, 0.7343, 0.3713], ["Si", 0.1168, 0.3789, 0.3381], ["Si", 0.3779, 0.124, 0.3375], ["Si", 0.1344, 0.8765, 0.3298], ["Si", 0.3753, 0.6246, 0.3335], ["Si", 0.6289, 0.3723, 0.3367], ["Si", 0.8793, 0.1236, 0.3385], ["Si", 0.6257, 0.8702, 0.331], ["Si", 0.8772, 0.6242, 0.3356], ["Si", 0.9996, 0.2505, 0.2986], ["Si", 0.2581, 0.0065, 0.2958], ["Si", 0.999, 0.7487, 0.2972], ["Si", 0.2461, 0.4962, 0.2985], ["Si", 0.5003, 0.2502, 0.299], ["Si", 0.7533, 0.0036, 0.2981], ["Si", 0.4984, 0.7481, 0.2953], ["Si", 0.7512, 0.5003, 0.2979], ["Si", 0.125, 0.125, 0.2596], ["Si", 0.375, 0.375, 0.2596], ["Si", 0.125, 0.625, 0.2596], ["Si", 0.375, 0.875, 0.2596], ["Si", 0.625, 0.125, 0.2596], ["Si", 0.875, 0.375, 0.2596], ["Si", 0.625, 0.625, 0.2596], ["Si", 0.875, 0.875, 0.2596], ["Si", 0.0, 0.0, 0.2225], ["Si", 0.25, 0.25, 0.2225], ["Si", 0.0, 0.5, 0.2225], ["Si", 0.25, 0.75, 0.2225], ["Si", 0.5, 0.0, 0.2225], ["Si", 0.75, 0.25, 0.2225], ["Si", 0.5, 0.5, 0.2225], ["Si", 0.75, 0.75, 0.2225], ["Si", 0.125, 0.375, 0.1854], ["Si", 0.375, 0.125, 0.1854], ["Si", 0.125, 0.875, 0.1854], ["Si", 0.375, 0.625, 0.1854], ["Si", 0.625, 0.375, 0.1854], ["Si", 0.875, 0.125, 0.1854], ["Si", 0.625, 0.875, 0.1854], ["Si", 0.875, 0.625, 0.1854], ["Si", 0.0, 0.25, 0.1483], ["Si", 0.25, 0.0, 0.1483], ["Si", 0.0, 0.75, 0.1483], ["Si", 0.25, 0.5, 0.1483], ["Si", 0.5, 0.25, 0.1483], ["Si", 0.75, 0.0, 0.1483], ["Si", 0.5, 0.75, 0.1483], ["Si", 0.75, 0.5, 0.1483], ["Si", 0.125, 0.125, 0.1112], ["Si", 0.375, 0.375, 0.1112], ["Si", 0.125, 0.625, 0.1112], ["Si", 0.375, 0.875, 0.1112], ["Si", 0.625, 0.125, 0.1112], ["Si", 0.875, 0.375, 0.1112], ["Si", 0.625, 0.625, 0.1112], ["Si", 0.875, 0.875, 0.1112], ["Si", 0.9987, 0.0012, 0.074], ["Si", 0.2432, 0.2601, 0.075], ["Si", 0.9945, 0.5046, 0.0743], ["Si", 0.2458, 0.753, 0.0723], ["Si", 0.493, 0.0071, 0.0737], ["Si", 0.7452, 0.253, 0.0723], ["Si", 0.4978, 0.4996, 0.0734], ["Si", 0.7432, 0.7564, 0.0767], ["Si", 0.126, 0.3922, 0.0368], ["Si", 0.3642, 0.1364, 0.0386], ["Si", 0.1093, 0.8682, 0.0343], ["Si", 0.3764, 0.63, 0.0359], ["Si", 0.6076, 0.3656, 0.0338], ["Si", 0.8839, 0.1369, 0.0365], ["Si", 0.6269, 0.8841, 0.0391], ["Si", 0.8549, 0.6234, 0.0409], ["Si", 0.0196, 0.2599, 0.9979], ["Si", 0.2056, 0.0373, 0.0049], ["Si", 0.9575, 0.746, 0.9989], ["Si", 0.2742, 0.488, 0.9973], ["Si", 0.465, 0.2634, 0.9891], ["Si", 0.7846, 0.979, 0.0047], ["Si", 0.5205, 0.7454, 0.0017], ["Si", 0.7085, 0.5255, 0.0025], ["Nb", 0.5502, 0.2019, 0.8062], ["Ti", 0.9425, 0.9487, 0.5002], ["O", 0.1747, 0.1608, 0.848], ["O", 0.1613, 0.2965, 0.7148], ["O", 0.5365, 0.3914, 0.7876], ["O", 0.323, 0.971, 0.9012], ["Nb", 0.9973, 0.953, 0.6836], ["Nb", 0.904, 0.3775, 0.844], ["O", 0.156, 0.1644, 0.7695], ["Nb", 0.3187, 0.0774, 0.8603], ["Nb", 0.2411, 0.5535, 0.9044], ["O", 0.189, 0.6885, 0.8068], ["Ti", 0.0482, 0.1715, 0.7277], ["Nb", 0.6605, 0.8982, 0.4463], ["O", 0.9612, 0.1133, 0.4979], ["O", 0.7641, 0.3788, 0.8166], ["O", 0.0223, 0.5455, 0.6836], ["O", 0.6255, 0.6286, 0.382], ["O", 0.6117, 0.8754, 0.7802], ["O", 0.5111, 0.23, 0.4185], ["O", 0.5416, 0.479, 0.6717], ["O", 0.6476, 0.6962, 0.6325], ["Ti", 0.4064, 0.3696, 0.6749], ["Nb", 0.4102, 0.3525, 0.4371], ["Nb", 0.6906, 0.5533, 0.6593], ["O", 0.4694, 0.2379, 0.6508], ["O", 0.2429, 0.932, 0.8362], ["O", 0.5228, 0.3291, 0.9512], ["Nb", 0.1261, 0.5245, 0.8094], ["O", 0.5593, 0.7953, 0.464], ["O", 0.9454, 0.2955, 0.7014], ["O", 0.7564, 0.8069, 0.4091], ["O", 0.7634, 0.4153, 0.7449], ["O", 0.4728, 0.0398, 0.8335], ["O", 0.801, 0.9035, 0.481], ["O", 0.2803, 0.412, 0.4715], ["O", 0.5608, 0.285, 0.8487], ["O", 0.8722, 0.3967, 0.8939], ["Nb", 0.056, 0.7561, 0.4311], ["O", 0.5701, 0.9908, 0.9081], ["Nb", 0.849, 0.307, 0.6021], ["O", 0.4455, 0.7899, 0.8246], ["O", 0.9098, 0.193, 0.844], ["O", 0.9872, 0.0021, 0.8127], ["O", 0.0511, 0.3416, 0.8137], ["Nb", 0.6885, 0.6325, 0.8748], ["Nb", 0.6668, 0.7746, 0.7423], ["O", 0.922, 0.1982, 0.7657], ["O", 0.7951, 0.457, 0.634], ["O", 0.7334, 0.0542, 0.9689], ["O", 0.9107, 0.1668, 0.5677], ["Nb", 0.8451, 0.0145, 0.84], ["O", 0.0436, 0.8001, 0.707], ["O", 0.8179, 0.1352, 0.6287], ["O", 0.5206, 0.3336, 0.4779], ["Nb", 0.4221, 0.9743, 0.9437], ["O", 0.2094, 0.4998, 0.852], ["O", 0.6005, 0.6224, 0.7541], ["O", 0.6772, 0.2333, 0.9074], ["O", 0.7763, 0.4825, 0.9655], ["O", 0.0984, 0.6189, 0.4689], ["O", 0.7672, 0.8584, 0.8376], ["O", 0.3968, 0.2013, 0.8901], ["O", 0.0629, 0.4268, 0.4179], ["O", 0.9518, 0.9291, 0.5514], ["O", 0.0168, 0.582, 0.7588], ["O", 0.6093, 0.8291, 0.6976], ["O", 0.3989, 0.326, 0.7215], ["O", 0.2748, 0.2765, 0.4111], ["Nb", 0.7917, 0.2494, 0.7339], ["O", 0.0763, 0.5154, 0.9113], ["O", 0.8252, 0.6302, 0.9047], ["O", 0.3442, 0.3561, 0.9909], ["Nb", 0.9198, 0.4995, 0.9357], ["O", 0.6029, 0.4971, 0.8907], ["O", 0.9798, 0.3498, 0.9642], ["O", 0.2726, 0.7105, 0.8857], ["O", 0.8637, 0.3802, 0.5583], ["Nb", 0.6338, 0.1789, 0.6442], ["O", 0.2555, 0.556, 0.9579], ["Nb", 0.7098, 0.078, 0.9191], ["O", 0.6968, 0.2306, 0.6887], ["Nb", 0.9013, 0.0091, 0.594], ["Nb", 0.9522, 0.6589, 0.7208], ["O", 0.8693, 0.8658, 0.9884], ["Nb", 0.116, 0.453, 0.4651], ["Ti", 0.2845, 0.7764, 0.838], ["O", 0.9758, 0.6453, 0.9664], ["O", 0.0164, 0.9707, 0.6313], ["O", 0.4788, 0.8254, 0.9651], ["O", 0.5734, 0.9861, 0.4068], ["O", 0.2741, 0.972, 0.9704], ["O", 0.4725, 0.1177, 0.9683], ["O", 0.0063, 0.8988, 0.4029], ["O", 0.3796, 0.8729, 0.3817], ["O", 0.2374, 0.4337, 0.7767], ["O", 0.9658, 0.6284, 0.4075], ["Nb", 0.0773, 0.3885, 0.6733], ["O", 0.6618, 0.1923, 0.7637], ["O", 0.5963, 0.777, 0.8765], ["Ti", 0.0562, 0.1664, 0.8119], ["O", 0.8355, 0.8585, 0.6706], ["O", 0.7828, 0.6125, 0.6982], ["O", 0.6681, 0.2843, 0.6047], ["O", 0.2484, 0.414, 0.6605], ["O", 0.6858, 0.069, 0.8253], ["O", 0.2066, 0.7372, 0.4073], ["Ti", 0.2816, 0.2934, 0.7566], ["Nb", 0.666, 0.4879, 0.7841], ["O", 0.9663, 0.5386, 0.8333], ["O", 0.112, 0.1426, 0.9878], ["O", 0.5947, 0.0085, 0.6442], ["O", 0.373, 0.4427, 0.901], ["O", 0.6942, 0.605, 0.8238], ["O", 0.4575, 0.4853, 0.4084], ["O", 0.1288, 0.0492, 0.6995], ["O", 0.767, 0.2743, 0.4922], ["O", 0.9015, 0.0611, 0.7102], ["O", 0.8455, 0.0163, 0.8925], ["O", 0.7481, 0.2194, 0.4161], ["O", 0.7648, 0.907, 0.6014], ["O", 0.1227, 0.1124, 0.3852], ["O", 0.8606, 0.399, 0.3858], ["Nb", 0.6408, 0.2178, 0.4581], ["O", 0.6141, 0.6355, 0.9891], ["Ti", 0.9047, 0.2595, 0.5177], ["O", 0.0063, 0.3346, 0.6294], ["Nb", 0.586, 0.8906, 0.8324], ["Nb", 0.5125, 0.3379, 0.9003], ["O", 0.0511, 0.8533, 0.4741], ["O", 0.3871, 0.2056, 0.7905], ["Nb", 0.6889, 0.8598, 0.6476], ["O", 0.0195, 0.3664, 0.4984], ["O", 0.8347, 0.7649, 0.7492], ["O", 0.6185, 0.0633, 0.4735]]}, "structure_after_r2scan": {"lattice_angstrom": [[10.88, 0.0, 0.0], [0.0, 10.88, 0.0], [0.0, 0.0, 36.674]], "sites_fractional": [["Si", 0.0317, 0.0026, 0.3689], ["Si", 0.2225, 0.2196, 0.3721], ["Si", 0.9821, 0.4889, 0.3811], ["Si", 0.2754, 0.7766, 0.3669], ["Si", 0.4908, 0.9681, 0.3696], ["Si", 0.7797, 0.2757, 0.3746], ["Si", 0.5246, 0.5266, 0.3687], ["Si", 0.7278, 0.7332, 0.3697], ["Si", 0.1199, 0.3769, 0.3371], ["Si", 0.3799, 0.1237, 0.3367], ["Si", 0.1341, 0.8757, 0.3287], ["Si", 0.3753, 0.6234, 0.3332], ["Si", 0.6284, 0.3707, 0.3364], ["Si", 0.8787, 0.1224, 0.3381], ["Si", 0.6261, 0.8699, 0.3299], ["Si", 0.8771, 0.6246, 0.3344], ["Si", 0.9993, 0.2498, 0.2984], ["Si", 0.2586, 0.0064, 0.2956], ["Si", 0.9989, 0.7483, 0.2965], ["Si", 0.2465, 0.4963, 0.2979], ["Si", 0.5006, 0.2502, 0.2983], ["Si", 0.7534, 0.0035, 0.2976], ["Si", 0.4977, 0.7474, 0.2951], ["Si", 0.7504, 0.4994, 0.2976], ["Si", 0.125, 0.125, 0.2596], ["Si", 0.375, 0.375, 0.2596], ["Si", 0.125, 0.625, 0.2596], ["Si", 0.375, 0.875, 0.2596], ["Si", 0.625, 0.125, 0.2596], ["Si", 0.875, 0.375, 0.2596], ["Si", 0.625, 0.625, 0.2596], ["Si", 0.875, 0.875, 0.2596], ["Si", 0.0, 0.0, 0.2225], ["Si", 0.25, 0.25, 0.2225], ["Si", 0.0, 0.5, 0.2225], ["Si", 0.25, 0.75, 0.2225], ["Si", 0.5, 0.0, 0.2225], ["Si", 0.75, 0.25, 0.2225], ["Si", 0.5, 0.5, 0.2225], ["Si", 0.75, 0.75, 0.2225], ["Si", 0.125, 0.375, 0.1854], ["Si", 0.375, 0.125, 0.1854], ["Si", 0.125, 0.875, 0.1854], ["Si", 0.375, 0.625, 0.1854], ["Si", 0.625, 0.375, 0.1854], ["Si", 0.875, 0.125, 0.1854], ["Si", 0.625, 0.875, 0.1854], ["Si", 0.875, 0.625, 0.1854], ["Si", 0.0, 0.25, 0.1483], ["Si", 0.25, 0.0, 0.1483], ["Si", 0.0, 0.75, 0.1483], ["Si", 0.25, 0.5, 0.1483], ["Si", 0.5, 0.25, 0.1483], ["Si", 0.75, 0.0, 0.1483], ["Si", 0.5, 0.75, 0.1483], ["Si", 0.75, 0.5, 0.1483], ["Si", 0.125, 0.125, 0.1112], ["Si", 0.375, 0.375, 0.1112], ["Si", 0.125, 0.625, 0.1112], ["Si", 0.375, 0.875, 0.1112], ["Si", 0.625, 0.125, 0.1112], ["Si", 0.875, 0.375, 0.1112], ["Si", 0.625, 0.625, 0.1112], ["Si", 0.875, 0.875, 0.1112], ["Si", 0.0032, 0.997, 0.0736], ["Si", 0.2464, 0.2561, 0.0753], ["Si", 0.9975, 0.5022, 0.0743], ["Si", 0.2482, 0.7505, 0.072], ["Si", 0.4959, 0.0033, 0.0737], ["Si", 0.7486, 0.2504, 0.0728], ["Si", 0.5014, 0.496, 0.0733], ["Si", 0.7457, 0.7547, 0.0763], ["Si", 0.1321, 0.3897, 0.0371], ["Si", 0.3657, 0.1298, 0.0386], ["Si", 0.1153, 0.8649, 0.0325], ["Si", 0.3805, 0.6264, 0.0359], ["Si", 0.615, 0.3625, 0.0336], ["Si", 0.8859, 0.1329, 0.037], ["Si", 0.631, 0.8831, 0.0379], ["Si", 0.8587, 0.6209, 0.0406], ["Si", 0.0247, 0.2548, 0.0003], ["Si", 0.2106, 0.0349, 0.0032], ["Si", 0.9613, 0.7411, 0.9988], ["Si", 0.2869, 0.4769, 0.998], ["Si", 0.4763, 0.2479, 0.9937], ["Si", 0.792, 0.9752, 0.0037], ["Si", 0.5259, 0.7403, 0.0023], ["Si", 0.7131, 0.5235, 0.0025], ["Nb", 0.5609, 0.1646, 0.8059], ["Ti", 0.9493, 0.9407, 0.4977], ["O", 0.2023, 0.1176, 0.8487], ["O", 0.1883, 0.2429, 0.7112], ["O", 0.5498, 0.3516, 0.787], ["O", 0.3388, 0.9102, 0.901], ["Nb", 0.0217, 0.9107, 0.6805], ["Nb", 0.9147, 0.337, 0.846], ["O", 0.1732, 0.1269, 0.7693], ["Nb", 0.3382, 0.0208, 0.8633], ["Nb", 0.2506, 0.5163, 0.905], ["O", 0.2108, 0.6394, 0.8052], ["Ti", 0.0685, 0.1245, 0.7269], ["Nb", 0.6628, 0.8973, 0.4446], ["O", 0.968, 0.1048, 0.496], ["O", 0.7618, 0.3329, 0.8233], ["O", 0.0348, 0.4962, 0.6825], ["O", 0.6275, 0.6267, 0.3807], ["O", 0.63, 0.8417, 0.7738], ["O", 0.5155, 0.2325, 0.4166], ["O", 0.5569, 0.4481, 0.667], ["O", 0.6749, 0.6593, 0.6282], ["Ti", 0.4232, 0.3387, 0.6728], ["Nb", 0.4117, 0.3515, 0.436], ["Nb", 0.7084, 0.5211, 0.6575], ["O", 0.4844, 0.1998, 0.6518], ["O", 0.2616, 0.884, 0.8361], ["O", 0.5358, 0.2986, 0.9517], ["Nb", 0.1392, 0.4786, 0.8089], ["O", 0.5614, 0.7932, 0.4614], ["O", 0.9692, 0.2555, 0.7034], ["O", 0.7586, 0.8064, 0.4072], ["O", 0.7936, 0.3738, 0.7502], ["O", 0.4827, 0.9957, 0.8324], ["O", 0.8057, 0.8992, 0.4787], ["O", 0.2798, 0.4167, 0.4694], ["O", 0.5194, 0.242, 0.848], ["O", 0.8992, 0.3648, 0.8952], ["Nb", 0.0555, 0.7542, 0.4284], ["O", 0.5924, 0.9562, 0.9136], ["Nb", 0.8618, 0.2722, 0.6023], ["O", 0.4656, 0.7476, 0.8173], ["O", 0.9253, 0.1537, 0.8433], ["O", 0.0117, 0.9629, 0.8153], ["O", 0.0641, 0.2977, 0.8148], ["Nb", 0.6798, 0.5944, 0.8755], ["Nb", 0.6906, 0.7302, 0.7392], ["O", 0.941, 0.1444, 0.7651], ["O", 0.8163, 0.4245, 0.634], ["O", 0.7563, 0.0558, 0.967], ["O", 0.9153, 0.1392, 0.566], ["Nb", 0.8618, 0.9764, 0.8388], ["O", 0.0628, 0.7525, 0.7009], ["O", 0.8313, 0.1015, 0.6273], ["O", 0.5215, 0.3291, 0.477], ["Nb", 0.4303, 0.9729, 0.9443], ["O", 0.2139, 0.4539, 0.852], ["O", 0.6293, 0.5808, 0.7554], ["O", 0.6776, 0.2001, 0.9006], ["O", 0.7824, 0.476, 0.9655], ["O", 0.0891, 0.6154, 0.4665], ["O", 0.7847, 0.8249, 0.829], ["O", 0.4164, 0.1273, 0.9021], ["O", 0.0626, 0.423, 0.4167], ["O", 0.9644, 0.9085, 0.548], ["O", 0.0404, 0.5425, 0.757], ["O", 0.6298, 0.7775, 0.6938], ["O", 0.4165, 0.3087, 0.7197], ["O", 0.2774, 0.2754, 0.4099], ["Nb", 0.8134, 0.2079, 0.7356], ["O", 0.0827, 0.517, 0.9096], ["O", 0.8218, 0.593, 0.9017], ["O", 0.3606, 0.3495, 0.9904], ["Nb", 0.929, 0.4874, 0.9376], ["O", 0.584, 0.4618, 0.8904], ["O", 0.99, 0.3468, 0.9655], ["O", 0.3121, 0.6559, 0.8815], ["O", 0.8749, 0.3546, 0.5595], ["Nb", 0.6494, 0.1445, 0.6457], ["O", 0.2676, 0.5371, 0.957], ["Nb", 0.7265, 0.0514, 0.9172], ["O", 0.7186, 0.1945, 0.6893], ["Nb", 0.9154, 0.9794, 0.5917], ["Nb", 0.9721, 0.6159, 0.7191], ["O", 0.8728, 0.8593, 0.9868], ["Nb", 0.1142, 0.4506, 0.464], ["Ti", 0.31, 0.7289, 0.835], ["O", 0.9779, 0.6384, 0.9654], ["O", 0.034, 0.9392, 0.6283], ["O", 0.4747, 0.8221, 0.9675], ["O", 0.5747, 0.986, 0.4053], ["O", 0.273, 0.9853, 0.9653], ["O", 0.4912, 0.0989, 0.9744], ["O", 0.0052, 0.8985, 0.4009], ["O", 0.3785, 0.8743, 0.3805], ["O", 0.2503, 0.3829, 0.7765], ["O", 0.9691, 0.6262, 0.4039], ["Nb", 0.0964, 0.3422, 0.6721], ["O", 0.6824, 0.1563, 0.7646], ["O", 0.612, 0.7545, 0.8715], ["Ti", 0.0809, 0.1256, 0.8138], ["O", 0.8543, 0.8237, 0.6668], ["O", 0.7973, 0.5747, 0.698], ["O", 0.6814, 0.2547, 0.6069], ["O", 0.2644, 0.3773, 0.6583], ["O", 0.6949, 0.0349, 0.8264], ["O", 0.2067, 0.7349, 0.4055], ["Ti", 0.3011, 0.2509, 0.7534], ["Nb", 0.6835, 0.4436, 0.7864], ["O", 0.973, 0.4937, 0.8289], ["O", 0.1147, 0.1408, 0.9876], ["O", 0.6141, 0.9736, 0.6446], ["O", 0.3529, 0.3732, 0.9042], ["O", 0.7032, 0.5647, 0.8262], ["O", 0.4584, 0.4852, 0.4074], ["O", 0.152, 0.002, 0.6986], ["O", 0.7716, 0.269, 0.4915], ["O", 0.925, 0.0167, 0.7076], ["O", 0.8567, 0.9728, 0.8904], ["O", 0.7514, 0.2195, 0.4152], ["O", 0.7793, 0.878, 0.5986], ["O", 0.1248, 0.1109, 0.384], ["O", 0.8615, 0.3985, 0.3832], ["Nb", 0.6434, 0.2176, 0.457], ["O", 0.6185, 0.6315, 0.9873], ["Ti", 0.91, 0.2486, 0.5164], ["O", 0.0218, 0.2881, 0.629], ["Nb", 0.6036, 0.8534, 0.8264], ["Nb", 0.5088, 0.2962, 0.9026], ["O", 0.0597, 0.8528, 0.4713], ["O", 0.4169, 0.1515, 0.7799], ["Nb", 0.7069, 0.8239, 0.6451], ["O", 0.0212, 0.359, 0.4974], ["O", 0.8589, 0.7306, 0.7462], ["O", 0.6204, 0.0623, 0.4717]]}, "definitions": "The barrier for holes is the channel's valence edge less the insulator's, and that for electrons is the insulator's conduction edge less the channel's. By our own rule, the glass's valence edge passes over one filled level for every 20 anions, which in oxides usually puts it 0.2 to 0.7 eV under the highest, and with nitrogen can put it further. Its conduction edge passes over up to as many empty levels that are spread over fewer than ten atoms.", "notes_on_the_results": {"why_null": "Most of this design's stacks have no gap, so charge can cross their interfaces and pin the line-up. The mean barriers are left null, as are those of each stack with no gap."}, "run_times": ["r²SCAN and HSE06 on the channel's crystal in our DFT code (8 atoms): 26 s on 16 vCPUs (Intel Xeon).", "melt, quench and vibrations of the glass with PET-MAD, 6 runs (102 atoms): 1,759 to 2,333 s each on 4 vCPUs (AMD EPYC).", "r²SCAN relaxation of the glass in our DFT code, 6 runs (102 atoms): 398 to 823 s each on 16 vCPUs (AMD EPYC).", "levels of the glass in our DFT code, once with HSE06 and twice with dielectric-dependent PBE0, 6 runs (102 atoms): 441 to 710 s each on 16 vCPUs (AMD EPYC).", "melt and quench of the insulator on the channel with PET-MAD, 10 runs (223 atoms): 763 to 1,751 s each on 16 vCPUs (AMD EPYC, Intel Xeon).", "r²SCAN relaxation of the stack in our DFT code, 10 runs (223 atoms): 182 to 575 s each on 16 vCPUs (AMD EPYC, Intel Xeon)."]}